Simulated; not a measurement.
{"series": "Permittivity and gap: Ruddlesden–Popper Ca₄M₃O₁₀, stress-free", "what_changes": "M", "about": "These values are gathered from the members' own records, and the series may have further members that aren't given here. A pair of members is compared in the methods that have both. The methods disagree on it if two put it in opposite orders, each by more than any stated margin, and it's otherwise too close to tell if one is within that margin. Signs are counted likewise. A percentage is null where the mean size is within the margin. Agreement between methods doesn't show that they're right.", "quantities": [{"quantity": "1000 over the mean static permittivity", "methods_and_checks": [{"for": ["Hf", "Sn", "Zr"], "about": "DFT in VASP at 0 K, in small ordered cells, from structures that the learned potential PET-MAD proposed. Each functional has its own relaxations. A ferroelectric cell's permittivity is that of one frozen domain. So a dopant or strain that makes it more polar can lower it here, and yet raise it at room temperature, by bringing the Curie point nearer. No such permittivity has a check against measurements. Of the checks against measurements that bear on such cells, r²SCAN+rVV10 passed 2 and missed none, as the members' records say."}, {"for": ["Ti"], "about": "DFT in VASP at 0 K, in small ordered cells, from structures that the learned potential PET-MAD proposed. Each functional has its own relaxations. A ferroelectric cell's permittivity is that of one frozen domain. So a dopant or strain that makes it more polar can lower it here, and yet raise it at room temperature, by bringing the Curie point nearer. No such permittivity has a check against measurements. Of the checks against measurements that bear on such cells, r²SCAN+rVV10 passed 2 and missed 2, as the members' records say."}], "members": [{"member": "Hf", "note": "Its own record lists a doubt.", "r²SCAN+rVV10": 47.4, "PBEsol": 43.5, "LDA": 46.1}, {"member": "Sn", "note": "Its own record lists a doubt.", "r²SCAN+rVV10": 71.1, "PBEsol": 65.0, "LDA": 69.1}, {"member": "Ti", "note": "Its own record lists a doubt.", "r²SCAN+rVV10": 8.2, "PBEsol": 6.2, "LDA": 12.3}, {"member": "Zr", "note": "Its own record lists a doubt.", "r²SCAN+rVV10": 39.8, "PBEsol": 36.9, "LDA": 40.3}], "agreement": {"margin": 0.6, "all methods": {"on_each_member's_sign": {"agree": 4, "disagree": 0}, "on_each_pair's_order": {"agree": 6, "disagree": 0}}, "PBEsol against r²SCAN+rVV10": {"on_each_member's_sign": {"agree": 4, "disagree": 0}, "on_each_pair's_order": {"agree": 6, "disagree": 0}, "mean_difference": -3.72, "mean_absolute_difference_as_percent_of_the_mean_size": 8.9, "mean_absolute_difference_in_changes_between_members_as_percent_of_their_mean_size": 6.8}, "LDA against r²SCAN+rVV10": {"on_each_member's_sign": {"agree": 4, "disagree": 0}, "on_each_pair's_order": {"agree": 6, "disagree": 0}, "mean_difference": 0.325, "mean_absolute_difference_as_percent_of_the_mean_size": 4.7, "mean_absolute_difference_in_changes_between_members_as_percent_of_their_mean_size": 10.2}}}, {"quantity": "the permittivity between fields of ±1 MV/cm along the most polarisable axis", "methods_and_checks": [{"for": ["Hf", "Sn", "Zr"], "about": "DFT in VASP at 0 K, in small ordered cells, from structures that the learned potential PET-MAD proposed. Each functional has its own relaxations. For such cells it has no check against measurements."}, {"for": ["Ti"], "about": "DFT in VASP at 0 K, in small ordered cells, from structures that the learned potential PET-MAD proposed. Each functional has its own relaxations. Of the checks against measurements that bear on such cells, r²SCAN+rVV10 passed none and missed 1, as the members' records say."}], "members": [{"member": "Hf", "note": "Its own record lists a doubt.", "r²SCAN+rVV10": 21.7, "PBEsol": 23.6, "LDA": 22.0}, {"member": "Sn", "note": "Its own record lists a doubt.", "r²SCAN+rVV10": 14.6, "PBEsol": 16.6, "LDA": 15.7}, {"member": "Ti", "note": "Its own record lists a doubt.", "r²SCAN+rVV10": 123.0, "PBEsol": 132.0, "LDA": 95.5}, {"member": "Zr", "note": "Its own record lists a doubt.", "r²SCAN+rVV10": 26.1, "PBEsol": 28.2, "LDA": 25.5}], "agreement": {"margin": 2.9, "all methods": {"on_each_member's_sign": {"agree": 4, "disagree": 0}, "on_each_pair's_order": {"agree": 6, "disagree": 0}}, "PBEsol against r²SCAN+rVV10": {"on_each_member's_sign": {"agree": 4, "disagree": 0}, "on_each_pair's_order": {"agree": 6, "disagree": 0}, "mean_difference": 3.75, "mean_absolute_difference_as_percent_of_the_mean_size": 8.1, "mean_absolute_difference_in_changes_between_members_as_percent_of_their_mean_size": 6.5}, "LDA against r²SCAN+rVV10": {"on_each_member's_sign": {"agree": 4, "disagree": 0}, "on_each_pair's_order": {"agree": 6, "disagree": 0}, "mean_difference": -6.68, "mean_absolute_difference_as_percent_of_the_mean_size": 15.9, "mean_absolute_difference_in_changes_between_members_as_percent_of_their_mean_size": 26.3}}}, {"quantity": "the gap, in eV", "methods_and_checks": ["DFT in VASP at 0 K, in small ordered cells, from structures that the learned potential PET-MAD proposed. Each functional has its own relaxations, but for the hybrids and any G₀W₀, which are on the r²SCAN+rVV10 structures. Of the checks against measurements that bear on such cells, HSE06 passed 1 and missed none, as the members' records say."], "members": [{"member": "Hf", "note": "Its own record lists a doubt.", "r²SCAN+rVV10": 5.13, "PBEsol": 4.54, "LDA": 4.52, "HSE06": 6.26, "dielectric-dependent hybrid": 6.88}, {"member": "Sn", "note": "Its own record lists a doubt.", "r²SCAN+rVV10": 3.41, "PBEsol": 2.68, "LDA": 2.93, "HSE06": 4.4, "dielectric-dependent hybrid": 5.05}, {"member": "Ti", "note": "Its own record lists a doubt.", "r²SCAN+rVV10": 2.85, "PBEsol": 2.5, "LDA": 2.48, "HSE06": 4.03, "dielectric-dependent hybrid": 4.08}, {"member": "Zr", "note": "Its own record lists a doubt.", "r²SCAN+rVV10": 4.65, "PBEsol": 4.11, "LDA": 4.13, "HSE06": 5.76, "dielectric-dependent hybrid": 6.28}], "agreement": {"margin": 0.02, "all methods": {"on_each_member's_sign": {"agree": 4, "disagree": 0}, "on_each_pair's_order": {"agree": 6, "disagree": 0}}, "PBEsol against r²SCAN+rVV10": {"on_each_member's_sign": {"agree": 4, "disagree": 0}, "on_each_pair's_order": {"agree": 6, "disagree": 0}, "mean_difference": -0.552, "mean_absolute_difference_as_percent_of_the_mean_size": 13.8, "mean_absolute_difference_in_changes_between_members_as_percent_of_their_mean_size": 14.7}, "LDA against r²SCAN+rVV10": {"on_each_member's_sign": {"agree": 4, "disagree": 0}, "on_each_pair's_order": {"agree": 6, "disagree": 0}, "mean_difference": -0.495, "mean_absolute_difference_as_percent_of_the_mean_size": 12.3, "mean_absolute_difference_in_changes_between_members_as_percent_of_their_mean_size": 9.4}, "HSE06 against r²SCAN+rVV10": {"on_each_member's_sign": {"agree": 4, "disagree": 0}, "on_each_pair's_order": {"agree": 6, "disagree": 0}, "mean_difference": 1.1, "mean_absolute_difference_as_percent_of_the_mean_size": 27.5, "mean_absolute_difference_in_changes_between_members_as_percent_of_their_mean_size": 7.3}, "dielectric-dependent hybrid against r²SCAN+rVV10": {"on_each_member's_sign": {"agree": 4, "disagree": 0}, "on_each_pair's_order": {"agree": 6, "disagree": 0}, "mean_difference": 1.56, "mean_absolute_difference_as_percent_of_the_mean_size": 39.0, "mean_absolute_difference_in_changes_between_members_as_percent_of_their_mean_size": 19.4}}}]}